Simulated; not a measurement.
{"film": "Rh", "face": "Rh(111)", "precursor": "Rh(acac)(cod)", "co_reactants": ["O2"], "abbreviations": {"Hacac": "acetylacetone (enol), C5H8O2", "acac": "acetylacetonate, C5H7O2", "cod": "1,5-cyclooctadiene, C8H12"}, "about": "A calculated cycle of thermal atomic layer deposition (ALD), in growth on one face of the film itself, so it says nothing of nucleation on another material. Its values are calculated, and use a measurement only where they say so. The precursor and the process may never have been tried, and volatility wasn't calculated. * marks an adsorbed species, (g) a gas and (s) a solid. Formulas show which atoms are joined, and no multiple bonds.", "caveat": "In rev-vdW-DF2's tests of this slab with Cl, CO and an adatom, a finer k-mesh than the energies' moved an energy of adsorption by up to 0.01 eV (0.6%), a wider cell (where the site was the same) by 0.04 eV (2.1%), and more held layers by 0.06 eV (3.0%), where the percentages are of those energies' mean size. The clean slab has no moment in rev-vdW-DF2, but r²SCAN+rVV10 has a magnetic state that is 3 meV an atom lower, which isn't used.", "series": ["Thermal ALD on Rh(111) with O2, in which the metal's precursor changes", "Thermal ALD on Rh(111) from Rh(acac)(cod), in which the co-reactant changes", "Thermal ALD from Rh(acac)(cod) and O2, in which the film or its face changes"], "conditions": "Rh(acac)(cod) at 10 Pa for 2 s, then O2 at 100 Pa for 10 s, each followed by 5 s in vacuum.", "method": {"slab": "The slab was cut from the crystal at rev-vdW-DF2's lattice (a = 3.811 Å), and is 6.6 Å thick, with its lowest 50% of atoms held.", "dft": "Plane-wave PAW DFT in our DFT code. Each adsorbed fragment and each step was calculated alone on a slab about 11 to 14 Å wide. Learned potentials proposed poses and paths, and rev-vdW-DF2 gave the structures and the adsorbates' harmonic vibrations. r²SCAN+rVV10, optB88-vdW and RPBE are single points on those. optB88-vdW is close kin to rev-vdW-DF2, so their agreement shows little. RPBE has no dispersion, and can leave a molecule unbound on those structures, which acts as a false barrier to its landing, so its kinetics means little for bulky precursors.", "network": "The steps were listed by rule: the loss of each ligand, the scissions of small fragments, chosen transfers of H and of ligands, and the ways to volatile products. A step outside that list may be faster. A metal complex or silane that any of our cycles doses is taken only in the pose in which it lands, even where a step makes it on the face. Some have a form that is lower by 0.2 to about 2 eV, so such a step can be far too slow. A larger ligand breaks down only by the one or two routes that a rough search with the learned potential PET-MAD found easiest, and takes H in one order. That choice matters: for one Ru precursor, adding other cycles' carbon fragments cut the growth 7 to 600 times, and the precursor's own deposition thousands of times.", "rates": "Harmonic transition-state theory, on the adsorbates' own modes less a saddle's lowest, with those under 50 cm⁻¹ raised to that, and ideal gases with their full entropy. There's no tunnelling, and equivalent paths count once. Diffusion and a molecule's landing in its adsorbed state are assumed to have no barrier. An atom joins or leaves a solid, with no barrier, as a bare adatom. On a flat face a lone one usually lies well above the solid, so the last ligand may leave more easily at a real step or island. A metal atom can also do so with one of the face's O, as at a kink, and in a further run with one halogen. Either can give etching, which may or may not be real. Where DFT's layers of a compound film's own elements, or of Al or Zn, gather into islands, atoms also pass straight between those and the solids, which can speed etching as well as growth, though a step's values are a lone adatom's. Other atoms first have to leave theirs.", "simulation": "Our own mean-field rate equations, with 15 sites a nm² and nothing fitted to measurements, ran from the clean face for up to 100 cycles. Residues can go on building up for thousands, so even a growth that isn't marked as still changing may later fall, or stop. By-products never return, one with a metal, Si or B but no C or H leaves no faster than its vapour pressure in that functional allows (where it isn't also a reactant, and the calculated solids and 100 Pa of O2 can make it up; RPBE's is often many powers of ten above the others', and can give false etching), and the face keeps its structure. In a cycle, residues stay on top and block the face, and a solid that their chemical potentials favour is only noted. The precursor was also run by itself, on the steps that all its cycles on this face share, and once more with its metal's carbides, nitrides, oxides and phosphides free to grow and one atomic layer of the film within reach. Any carbon of its own can also become graphite, with no barrier, in a third such run, and in no other. In those three its own O, and its N except on a nitride, are crowded as its other fragments are. No other solid has a surface of its own, so the model can miss the growth of an oxide that ends a real window. The cycles ended sooner only where they repeated exactly, or were very slow to integrate. Any others are marked as still changing if their deposit varied by over 5% plus 0.005 atoms a nm² in the last 30, unless they swing. A swing's mean can depend on the time steps. Bare foreign adatoms that are under 1e-20 a site name no solid, unless the face also holds islands of them, or bare carbon chains.", "crowding": "A fragment's binding weakens as in DFT's layers of it, or of one with the same two or more atoms other than H, and steeply beyond the densest, which a small cell can make too sharp for a large ligand. Any other, and NH3, is raised by the layer's spreading pressure times its van der Waals footprint, and if it's volatile by at most its binding. Any attraction in DFT's layers is left out, unless single atoms gather into islands. A gas with a calculated vapour pressure counts as volatile above 1e-4 Pa, a sharp switch that can itself start or stop the growth. Only this cycle's own layers lend their curves, so another cycle on this face may crowd the same fragment differently. A molecule that may lie on top of the layer takes almost no room, so one that evaporates slowly can pile up past a layer. A metal complex's saddle is raised as its reactants are, and any other by the mean of its two sides. There are no hydrogen bonds between unlike species, so NH3 and H2O are hindered too much. In 5678 of our rev-vdW-DF2 calculations of a fragment or a saddle in a layer of another, made after this rule was chosen, the mean rise was 0.52 eV, and 0.80 eV by this rule, whose mean error was 0.50 eV (77% of the rises' mean size). 40% of those layers were of O, CO, Cl or F, and 75% on pure metals. A full layer can jam, since a step's products need their whole size in it, which can give a false lack of growth. Growth can be very sensitive to those sizes: making one residue 7% smaller cut one cycle's a hundredfold, and giving fragments that differ only in H their own sizes, in place of one, moved some onsets by over 200 K, in several functionals alike. The model also assumes that H crowds only H, that bare metal atoms crowd only each other, that a co-reactant's own O, N, halogen, Si, B, Al or Zn species crowd only each other (but for O beside a halide or oxide precursor), and that all the rest crowd each other. In DFT's layers those groups do crowd each other. The assumption stands in for a real layer's defects and for reactions on top of it, so the groups' amounts can add up to more than a real face holds. One further run has a single group. Where a layer was calculated in two cells, and its lone fragment binds more strongly in the wider one than in the narrower, that gain counts as part of the crowding here, also for the fragments that take its curve, and so isn't in the printed steps."}, "checks_against_measurements": ["This model missed our pass mark against published processes (70% of each outcome right, and temperatures within 50 K, better than guessing their median and 75% in order). So did an earlier version, whose cases guided its changes. It ran at its own doses, on flat faces, and is fitted to no case, but wasn't built blind to any. Growth counted, self-limited or not, at any temperature that the paper tried, unless one foreign solid stayed favoured. The figures are rev-vdW-DF2's. Its new cases are too few for a pass. Of 6 processes that grew the metal, it grew it in 3, but all of those are just old cases with one more dose. In 6 that grew an oxide or a nitride, it grew no metal, but nothing else either. For 7 precursors, its temperatures of decomposition were a mean 219 K from the published ones (42% of the absolute temperature; +162 K with its sign), or 120 K (23%; +40 K) if their carbon can become graphite, against 85 K for guessing their median. Many of the published ones are only upper bounds, and one is disputed. On the old cases, which are no test of the changes, it grew the metal in 19 of the 24 that did (RPBE in 4, and rev-vdW-DF2 in 2 if every adsorbate crowds every other), and wrongly in 3 of the 11 that didn't. It was off by 78 K (16%; +58 K) in 18 lowest reported temperatures of growth, against 47 K for guessing, and by 267 K (50%; +255 K) in 8 of decomposition, or 126 K (24%; +37 K) with graphite, against 86 K. Temperatures outside 50 to 650 °C count as those ends, and without graphite 9 of the 15 precursors didn't decompose below 650 °C. Most of the processes that grew the metal burn the ligands of Ru, Rh or Ir, and none confirms the model's growth from a chloride, or of a silicide or an aluminide.", "Against the tabulated enthalpies of 26 whole reactions of 12 precursors (halides, carbonyls and RuO₄), for each molecule of precursor, the mean absolute error was 1.57 eV (47% of the mean size) in rev-vdW-DF2, 1.59 (47%) in r²SCAN+rVV10, 1.94 (57%) in optB88-vdW and 1.76 (52%) in RPBE. Every one was too far uphill in every method, so the methods' spread doesn't show this error. VASP repeated three of them in all but RPBE, and was a further 0.05 to 0.36 eV uphill (2% to 13% of the error). In rev-vdW-DF2, 93 differences between them of over 0.3 eV (5.1 on average) were 15% off, and 95% had the right sign. So rev-vdW-DF2 missed our pass mark (0.5 eV and 15%). For 3 that burn two precursors' ligands, the mean absolute error was 5.53 eV (8.9% of the mean size) in rev-vdW-DF2, 4.46 (7.1%) in r²SCAN+rVV10, 5.67 (9.1%) in optB88-vdW and 4.88 (7.8%) in RPBE. So rev-vdW-DF2 missed our pass mark (the same).", "Against 15 barriers of small molecules on Ru, Rh, Ir and NiAl, derived from measurements (three are those of functionals that match molecular beams, one of them RPBE), the mean absolute error was 0.41 eV (46% of the mean size) in rev-vdW-DF2, 0.50 (55%) in r²SCAN+rVV10, 0.35 (39%) in optB88-vdW and 0.16 (18%) in RPBE. On average rev-vdW-DF2 put the 7 from the gas 0.56 eV (77%) too low, the 5 splittings on the surface 0.29 eV (31%) too low and the 3 recombinations 0.28 eV (22%) too high. In rev-vdW-DF2, 29 differences between them of over 0.2 eV (0.87 on average) were 58% off, and 86% had the right sign. So rev-vdW-DF2 missed our pass mark (0.2 eV and 25%, with differences under 50% off and 85% right in sign). RPBE met it. Trends between faces are barely tested. No measured case had a halogen, a precursor or a large ligand, or was on Mo or a silicide.", "Against 9 binding energies of H, O and small molecules on Ru, Rh and Ir, derived from measurements, the mean absolute error was 0.33 eV (29% of the mean size) in rev-vdW-DF2, 0.49 (43%) in r²SCAN+rVV10, 0.33 (29%) in optB88-vdW and 0.29 (25%) in RPBE. In rev-vdW-DF2, all of them were too strong. RPBE's error is mostly that of NH₃ and two alkanes, which it binds too weakly or not at all. In rev-vdW-DF2, 7 differences between them of over 0.2 eV (0.61 on average) were 25% off, and 100% had the right sign. So rev-vdW-DF2 missed our pass mark (0.2 eV and 25%, with differences under 50% off and 85% right in sign). Trends between faces are barely tested. No measured case had a halogen, a precursor or a large ligand, or was on Mo or a compound."], "this_network": {"fragments": 109, "steps": {"with a saddle": 190, "with an estimated top": 7, "left out for want of a value": 1}, "layers": 12, "left_out": ["CH2* + O* → CH* + OH*"]}, "how_steps_are_given": "Each functional's list is the reaction energy and the barrier (electronic, in eV), and log10 of the rate constant per second at 200, 300 and 400 °C. All are for the bare face, and count from reactants that lie apart, so crowding changes them. A rate is the constant times each reactant's coverage, and a landing's is for one site at its dose's pressure. The bonds and the prefactor are rev-vdW-DF2's, and the prefactor goes with the electronic barrier at 300 °C. The lists of fastest steps rank only scissions, chosen transfers and desorption, and not additions or most other reverse steps, which may be faster.", "cycle": {"simulation": "rev-vdW-DF2's at 300 °C", "outcome": "self-limited growth", "its last cycle's balance for each Rh atom, to two figures, without traces but with side reactions, which an endless supply of gas can make huge": "Rh(acac)(cod)(g) + 14 O2(g) → Rh(s) + 13 CO2(g) + 0.39 CO(g) + 5.1 H2(g) + 4.4 H2O(g)", "route": "One closed route along that cycle's net flows, for one unit of Rh. Others run beside it, so its net reaction needn't be the balance.", "net": {"reaction": "Rh(acac)(cod)(g) + 53/4 O2(g) → Rh(s) + 13 CO2(g) + 7 H2(g) + 5/2 H2O(g)", "electronic energy, and free energy at 200, 300 and 400 °C with each gas at 1 bar, in eV": {"rev-vdW-DF2": [-52.03, -57.91, -58.92, -59.96], "r²SCAN+rVV10": [-50.76, -56.64, -57.65, -58.69], "optB88-vdW": [-52.2, -58.08, -59.09, -60.13], "RPBE": [-51.98, -57.86, -58.87, -59.91]}, "agreement": "The functionals agree on the sign at 300 °C, where they differ by up to 1.44 eV, or 2% of its mean size.", "by_other_methods": {"about": "Enthalpy at 298 K, partly from measurement. The gases and the solid's free atoms are in each method, in Gaussians, with rev-vdW-DF2's vibrations. The atoms condense by their elements' measured enthalpies of sublimation (CRC Handbook, 2000), and a compound forms from its elements in rev-vdW-DF2. It has no spin–orbit coupling, whose lowering of a heavy atom would put deposition further downhill. No rate or simulation uses it. Against the tabulated enthalpies of 12 reductions of gaseous halides and oxides by H₂, the mean absolute error was 0.46 eV (20% of the mean size) in ωB97M-V, 0.55 (23%) in ωB97M(2) and 0.35 (15%) in CCSD(T). So ωB97M-V missed our pass mark (0.5 eV and 15%). On the 26 reactions by which the slabs' methods were checked, the mean absolute error was 0.72 eV (21% of the mean size) in ωB97M-V, 0.85 (25%) in ωB97M(2) and 0.32 (9.4%) in CCSD(T). On the 3 that burn ligands, the mean absolute error was 1.68 eV (2.7% of the mean size) in ωB97M-V, 1.68 (2.7%) in ωB97M(2) and 0.32 (2.1%) in CCSD(T) (on the 1 that gave a value). No scored case had Rh or Ir.", "enthalpy_at_25_°C_eV": {"CCSD(T)": -56.0, "ωB97M-V": -55.2, "ωB97M(2)": -55.19}}}, "doses": [{"dose": "Rh(acac)(cod)", "sum": "Rh(acac)(cod)(g) + 2 O* → Rh(s) + 2 CCHCHC* + 2 CO2(g) + CCHC* + 7 H2(g)", "steps": [{"step": "Rh(acac)(cod)(g) → Rh(acac)(cod)*", "rev-vdW-DF2": [-2.69, 0.0, 3.7, 3.6, 3.6], "r²SCAN+rVV10": [-3.38, 0.0, 3.7, 3.6, 3.6], "optB88-vdW": [-2.74, 0.0, 3.7, 3.6, 3.6], "RPBE": [0.5, 0.5, -8.7, -7.8, -7.1]}, {"step": "Rh(acac)(cod)* → Rh(cod)* + acac*", "rev-vdW-DF2": [0.01, 0.35, 10.0, 10.7, 11.2], "r²SCAN+rVV10": [0.12, 0.48, 8.7, 9.6, 10.3], "optB88-vdW": [0.04, 0.36, 9.9, 10.6, 11.1], "RPBE": [-0.37, 0.08, 12.9, 13.1, 13.1], "bonds_at_the_saddle": "Rh–O 3.06 Å", "log10_prefactor": 13.8}, {"step": "Rh(cod)* → Rh(cyclo[CH2CH2CHCHCH2CHCHCH])* + H*", "rev-vdW-DF2": [0.12, 0.98, 3.3, 4.9, 6.0], "r²SCAN+rVV10": [0.09, 0.9, 4.1, 5.5, 6.6], "optB88-vdW": [0.18, 1.06, 2.4, 4.2, 5.4], "RPBE": [0.2, 1.36, -0.8, 1.5, 3.2], "bonds_at_the_saddle": "C–H 1.18 Å", "log10_prefactor": 13.5}, {"step": "Rh(cyclo[CH2CH2CHCHCH2CHCHCH])* → Rh* + cyclo[CH2CH2CHCHCH2CHCHCH]*", "note": "Its top is the highest of several saddles.", "rev-vdW-DF2": [0.19, 1.14, 1.4, 3.3, 4.5], "r²SCAN+rVV10": [-0.02, 1.01, 2.8, 4.4, 5.5], "optB88-vdW": [0.3, 1.21, 0.6, 2.6, 4.0], "RPBE": [1.02, 1.96, -7.3, -4.0, -1.6], "bonds_at_the_saddle": "Rh–C 2.02 Å", "log10_prefactor": 13.3}, {"step": "cyclo[CH2CH2CHCHCH2CHCHCH]* → cyclo[CH2CHCHCHCH2CHCHCH]* + H*", "rev-vdW-DF2": [-0.43, 0.4, 9.9, 10.5, 10.9], "r²SCAN+rVV10": [-0.5, 0.38, 10.1, 10.6, 11.0], "optB88-vdW": [-0.34, 0.5, 8.9, 9.6, 10.2], "RPBE": [-0.25, 0.55, 8.4, 9.2, 9.8], "bonds_at_the_saddle": "C–H 1.48 Å", "log10_prefactor": 14.0}, {"step": "cyclo[CH2CHCHCHCH2CHCHCH]* → cyclo[CCHCH2CHCHCHCH2CH]* + H*", "rev-vdW-DF2": [0.06, 0.55, 8.6, 9.4, 10.0], "r²SCAN+rVV10": [0.03, 0.55, 8.5, 9.3, 9.9], "optB88-vdW": [0.13, 0.62, 7.8, 8.7, 9.4], "RPBE": [0.11, 0.61, 7.9, 8.8, 9.5], "bonds_at_the_saddle": "C–H 1.62 Å", "log10_prefactor": 14.2}, {"step": "cyclo[CCHCH2CHCHCHCH2CH]* → cyclo[CCCH2CHCHCHCH2CH]* + H*", "rev-vdW-DF2": [-0.12, 0.45, 9.4, 10.1, 10.5], "r²SCAN+rVV10": [-0.14, 0.46, 9.3, 10.0, 10.4], "optB88-vdW": [-0.06, 0.51, 8.8, 9.5, 10.1], "RPBE": [-0.08, 0.5, 8.9, 9.6, 10.1], "bonds_at_the_saddle": "C–H 1.57 Å", "log10_prefactor": 14.0}, {"step": "cyclo[CCCH2CHCHCHCH2CH]* → cyclo[CCCH2CHCHCCH2CH]* + H*", "rev-vdW-DF2": [-0.08, 0.58, 8.2, 9.0, 9.6], "r²SCAN+rVV10": [-0.11, 0.59, 8.0, 8.9, 9.5], "optB88-vdW": [0.08, 0.73, 6.6, 7.7, 8.5], "RPBE": [0.13, 0.79, 6.0, 7.2, 8.1], "bonds_at_the_saddle": "C–H 1.52 Å", "log10_prefactor": 14.1}, {"step": "cyclo[CCCH2CHCHCCH2CH]* → cyclo[CCCH2CHCHCCHCH]* + H*", "rev-vdW-DF2": [-0.29, 0.53, 9.0, 9.7, 10.3], "r²SCAN+rVV10": [-0.36, 0.49, 9.4, 10.1, 10.6], "optB88-vdW": [-0.18, 0.66, 7.6, 8.6, 9.3], "RPBE": [-0.19, 0.64, 7.9, 8.8, 9.5], "bonds_at_the_saddle": "C–H 1.49 Å", "log10_prefactor": 14.4}, {"step": "cyclo[CCCH2CHCHCCHCH]* → cyclo[CCCHCHCCHCHCH]* + H*", "rev-vdW-DF2": [-0.32, 0.69, 7.0, 8.1, 8.8], "r²SCAN+rVV10": [-0.42, 0.64, 7.4, 8.4, 9.2], "optB88-vdW": [-0.28, 0.76, 6.1, 7.4, 8.3], "RPBE": [-0.28, 0.75, 6.2, 7.5, 8.3], "bonds_at_the_saddle": "C–H 1.48 Å", "log10_prefactor": 14.1}, {"step": "cyclo[CCCHCHCCHCHCH]* → CCHCHCHCCHCHC*", "rev-vdW-DF2": [-0.56, 0.98, 3.1, 4.8, 6.1], "r²SCAN+rVV10": [-0.74, 0.96, 3.2, 4.9, 6.2], "optB88-vdW": [-0.52, 1.02, 2.5, 4.4, 5.7], "RPBE": [-0.53, 1.0, 2.8, 4.6, 5.9], "bonds_at_the_saddle": "C–C 1.95 Å", "log10_prefactor": 13.4}, {"step": "acac* → CH3C(O)CHC(CH2)O* + H*", "rev-vdW-DF2": [-0.29, 0.39, 10.5, 11.1, 11.4], "r²SCAN+rVV10": [-0.41, 0.32, 11.2, 11.6, 11.9], "optB88-vdW": [-0.25, 0.46, 9.8, 10.4, 10.9], "RPBE": [-0.26, 0.43, 10.1, 10.7, 11.2], "bonds_at_the_saddle": "C–H 1.42 Å", "log10_prefactor": 14.5}, {"step": "CH3C(O)CHC(CH2)O* → CH2C(O)CHC(CH2)O* + H*", "rev-vdW-DF2": [-0.4, 0.26, 10.7, 10.9, 11.1], "r²SCAN+rVV10": [-0.52, 0.2, 11.3, 11.4, 11.6], "optB88-vdW": [-0.29, 0.39, 9.3, 9.8, 10.2], "RPBE": [-0.12, 0.52, 7.9, 8.7, 9.2], "bonds_at_the_saddle": "C–H 1.44 Å", "log10_prefactor": 13.2}, {"step": "CH2C(O)CHC(CH2)O* → CH2C(O)CHC(CH)O* + H*", "rev-vdW-DF2": [0.54, 1.13, 3.2, 5.1, 6.4], "r²SCAN+rVV10": [0.63, 1.24, 2.0, 4.1, 5.5], "optB88-vdW": [0.62, 1.2, 2.4, 4.4, 5.8], "RPBE": [0.38, 0.99, 4.7, 6.3, 7.4], "bonds_at_the_saddle": "C–H 1.58 Å", "log10_prefactor": 15.0}, {"step": "CH2C(O)CHC(CH)O* → CH2C(O)CHCO* + CH*", "rev-vdW-DF2": [-0.68, 0.52, 7.8, 8.7, 9.4], "r²SCAN+rVV10": [-0.86, 0.52, 7.8, 8.7, 9.4], "optB88-vdW": [-0.59, 0.6, 7.0, 8.1, 8.8], "RPBE": [-0.45, 0.65, 6.4, 7.6, 8.4], "bonds_at_the_saddle": "C–C 1.82 Å", "log10_prefactor": 13.3}, {"step": "CCHCHCHCCHCHC* → CHCHCHC* + CCHCHC*", "rev-vdW-DF2": [0.26, 1.37, -0.4, 2.1, 3.9], "r²SCAN+rVV10": [0.2, 1.45, -1.3, 1.3, 3.2], "optB88-vdW": [0.35, 1.34, -0.1, 2.3, 4.1], "RPBE": [0.24, 1.23, 1.1, 3.3, 4.9], "bonds_at_the_saddle": "C–C 1.98 Å", "log10_prefactor": 14.1}, {"step": "CH2C(O)CHCO* → CH2C(CH)O* + CO*", "rev-vdW-DF2": [-0.26, 0.82, 5.4, 6.9, 7.9], "r²SCAN+rVV10": [-0.28, 0.91, 4.4, 6.1, 7.3], "optB88-vdW": [-0.23, 0.81, 5.5, 7.0, 8.0], "RPBE": [-0.44, 0.6, 7.7, 8.8, 9.6], "bonds_at_the_saddle": "C–C 1.83 Å", "log10_prefactor": 14.1}, {"step": "CH2C(CH)O* → CH2C(C)O* + H*", "rev-vdW-DF2": [-0.1, 0.45, 10.3, 10.9, 11.4], "r²SCAN+rVV10": [-0.17, 0.56, 9.1, 10.0, 10.6], "optB88-vdW": [-0.02, 0.47, 10.1, 10.8, 11.3], "RPBE": [-0.04, 0.23, 12.6, 12.9, 13.1], "bonds_at_the_saddle": "C–H 1.55 Å", "log10_prefactor": 14.9}, {"step": "CH2C(C)O* → CH2CO* + C*", "rev-vdW-DF2": [-0.29, 0.55, 8.4, 9.3, 10.0], "r²SCAN+rVV10": [-0.39, 0.65, 7.3, 8.5, 9.3], "optB88-vdW": [-0.27, 0.54, 8.5, 9.4, 10.1], "RPBE": [-0.27, 0.39, 10.1, 10.8, 11.2], "bonds_at_the_saddle": "C–C 1.99 Å", "log10_prefactor": 14.2}, {"step": "CHCHCHC* → CCHCHC* + H*", "rev-vdW-DF2": [-0.25, 0.33, 10.8, 11.2, 11.5], "r²SCAN+rVV10": [-0.31, 0.3, 11.0, 11.4, 11.7], "optB88-vdW": [-0.21, 0.38, 10.2, 10.7, 11.1], "RPBE": [-0.23, 0.36, 10.4, 10.9, 11.3], "bonds_at_the_saddle": "C–H 1.57 Å", "log10_prefactor": 14.1}, {"step": "CH2CO* → CHCO* + H*", "rev-vdW-DF2": [-0.17, 0.5, 9.6, 10.3, 10.8], "r²SCAN+rVV10": [-0.14, 0.56, 8.9, 9.7, 10.3], "optB88-vdW": [-0.12, 0.55, 9.0, 9.8, 10.4], "RPBE": [-0.26, 0.4, 10.6, 11.2, 11.6], "bonds_at_the_saddle": "C–H 1.54 Å", "log10_prefactor": 14.7}, {"step": "CHCO* → CO* + CH*", "rev-vdW-DF2": [-1.19, 0.24, 11.0, 11.4, 11.7], "r²SCAN+rVV10": [-1.33, 0.2, 11.4, 11.8, 12.0], "optB88-vdW": [-1.13, 0.32, 10.1, 10.7, 11.0], "RPBE": [-1.11, 0.31, 10.2, 10.8, 11.1], "bonds_at_the_saddle": "C–C 1.59 Å", "log10_prefactor": 13.5}, {"step": "CO* + O* → CO2*", "times": "2", "rev-vdW-DF2": [0.95, 1.43, -2.1, 0.6, 2.5], "r²SCAN+rVV10": [1.12, 1.54, -3.2, -0.3, 1.7], "optB88-vdW": [0.86, 1.39, -1.6, 1.0, 2.9], "RPBE": [0.38, 1.36, -1.2, 1.3, 3.1], "bonds_at_the_saddle": "O–C 1.78 Å", "log10_prefactor": 13.2}, {"step": "CO2* → CO2(g)", "times": "2", "rev-vdW-DF2": [0.17, 0.17, 12.3, 12.4, 12.5], "r²SCAN+rVV10": [0.27, 0.27, 11.3, 11.6, 11.8], "optB88-vdW": [0.23, 0.23, 11.7, 11.9, 12.1], "RPBE": [-0.11, 0.0, 13.0, 13.1, 13.1], "log10_prefactor": 14.0}, {"step": "2 CH* → C2H2*", "rev-vdW-DF2": [0.46, 1.14, 0.6, 2.8, 4.3], "r²SCAN+rVV10": [0.57, 1.21, -0.1, 2.1, 3.7], "optB88-vdW": [0.4, 1.13, 0.7, 2.9, 4.4], "RPBE": [0.4, 1.13, 0.8, 2.9, 4.4], "bonds_at_the_saddle": "C–C 2.31 Å", "log10_prefactor": 12.8}, {"step": "C2H2* → CHC* + H*", "rev-vdW-DF2": [0.27, 0.97, 4.6, 6.2, 7.3], "r²SCAN+rVV10": [0.17, 0.93, 5.1, 6.6, 7.7], "optB88-vdW": [0.4, 1.09, 3.3, 5.1, 6.4], "RPBE": [0.39, 1.09, 3.3, 5.1, 6.4], "bonds_at_the_saddle": "C–H 1.61 Å", "log10_prefactor": 14.7}, {"step": "CHC* + C* → CCHC*", "rev-vdW-DF2": [0.02, 1.15, 0.9, 3.1, 4.6], "r²SCAN+rVV10": [0.18, 1.31, -0.7, 1.7, 3.4], "optB88-vdW": [-0.04, 1.09, 1.6, 3.6, 5.0], "RPBE": [-0.07, 1.11, 1.4, 3.4, 4.9], "bonds_at_the_saddle": "C–C 2.15 Å", "log10_prefactor": 13.2}, {"step": "2 H* → H2*, with no saddle by assumption", "times": "7", "note": "Many starts of H2* fell apart as they relaxed on the learned potential PET-MAD, so the simulation lets it split and rejoin with no saddle, beside any path that has one. DFT didn't test that.", "reaction_energy_eV": {"rev-vdW-DF2": 0.57, "r²SCAN+rVV10": 0.62, "optB88-vdW": 0.53, "RPBE": 0.53}}, {"step": "H2* → H2(g)", "times": "7", "rev-vdW-DF2": [0.47, 0.47, 9.4, 10.2, 10.7], "r²SCAN+rVV10": [0.65, 0.65, 7.4, 8.6, 9.3], "optB88-vdW": [0.39, 0.39, 10.3, 10.9, 11.3], "RPBE": [0.22, 0.22, 12.0, 12.3, 12.6], "log10_prefactor": 14.3}, {"step": "Rh* → Rh(s)", "reaction_energy_eV": {"rev-vdW-DF2": -1.55, "r²SCAN+rVV10": -1.62, "optB88-vdW": -1.47, "RPBE": -1.36}}]}, {"dose": "O2", "sum": "2 CCHCHC* + CCHC* + 53/4 O2(g) → 11 CO2(g) + 5/2 H2O(g) + 2 O*", "steps": [{"step": "O2(g) → O2*", "times": "53/4", "rev-vdW-DF2": [-1.7, 0.0, 5.2, 5.1, 5.1], "r²SCAN+rVV10": [-1.71, 0.0, 5.2, 5.1, 5.1], "optB88-vdW": [-1.73, 0.0, 5.2, 5.1, 5.1], "RPBE": [-0.92, 0.0, 5.2, 5.1, 5.1]}, {"step": "O2* → 2 O*", "times": "53/4", "rev-vdW-DF2": [-2.72, 0.09, 12.3, 12.4, 12.5], "r²SCAN+rVV10": [-2.93, 0.15, 11.6, 11.9, 12.0], "optB88-vdW": [-2.72, 0.08, 12.4, 12.5, 12.6], "RPBE": [-2.58, 0.11, 12.0, 12.2, 12.3], "bonds_at_the_saddle": "O–O 1.65 Å", "log10_prefactor": 13.2}, {"step": "CCHCHC* + O* → CCHCHCO*", "times": "2", "rev-vdW-DF2": [0.0, 1.73, -4.7, -1.5, 0.8], "r²SCAN+rVV10": [0.07, 1.94, -6.9, -3.3, -0.8], "optB88-vdW": [-0.02, 1.65, -3.8, -0.8, 1.4], "RPBE": [-0.1, 1.61, -3.4, -0.4, 1.7], "bonds_at_the_saddle": "C–O 1.89 Å", "log10_prefactor": 13.8}, {"step": "CCHCHCO* → CHCHC* + CO*", "times": "2", "rev-vdW-DF2": [-0.43, 0.87, 4.9, 6.5, 7.6], "r²SCAN+rVV10": [-0.47, 0.92, 4.3, 6.0, 7.2], "optB88-vdW": [-0.42, 0.87, 4.9, 6.5, 7.6], "RPBE": [-0.56, 0.68, 6.9, 8.1, 9.0], "bonds_at_the_saddle": "C–C 1.80 Å", "log10_prefactor": 14.1}, {"step": "CHCHC* → CCHC* + H*", "times": "2", "rev-vdW-DF2": [0.23, 0.75, 6.4, 7.6, 8.4], "r²SCAN+rVV10": [0.19, 0.75, 6.4, 7.6, 8.4], "optB88-vdW": [0.32, 0.84, 5.5, 6.8, 7.8], "RPBE": [0.29, 0.81, 5.8, 7.1, 8.0], "bonds_at_the_saddle": "C–H 1.63 Å", "log10_prefactor": 14.2}, {"step": "CCHC* → CHC* + C*", "times": "3", "rev-vdW-DF2": [-0.02, 1.13, 2.1, 4.2, 5.6], "r²SCAN+rVV10": [-0.18, 1.13, 2.2, 4.2, 5.6], "optB88-vdW": [0.04, 1.13, 2.2, 4.2, 5.6], "RPBE": [0.07, 1.18, 1.6, 3.7, 5.2], "bonds_at_the_saddle": "C–C 2.15 Å", "log10_prefactor": 14.1}, {"step": "CHC* → CH* + C*", "times": "3", "rev-vdW-DF2": [-0.45, 0.87, 3.6, 5.2, 6.3], "r²SCAN+rVV10": [-0.57, 0.85, 3.9, 5.4, 6.5], "optB88-vdW": [-0.45, 0.86, 3.7, 5.2, 6.3], "RPBE": [-0.42, 0.87, 3.6, 5.1, 6.3], "bonds_at_the_saddle": "C–C 2.29 Å", "log10_prefactor": 12.8}, {"step": "CH* + O* → HCO*", "times": "3", "rev-vdW-DF2": [0.4, 1.68, -4.6, -1.5, 0.7], "r²SCAN+rVV10": [0.52, 1.84, -6.3, -2.9, -0.4], "optB88-vdW": [0.36, 1.69, -4.6, -1.5, 0.7], "RPBE": [0.28, 1.66, -4.4, -1.3, 0.9], "bonds_at_the_saddle": "C–O 1.81 Å", "log10_prefactor": 13.3}, {"step": "HCO* → CO* + H*", "times": "3", "rev-vdW-DF2": [-1.08, 0.34, 10.3, 10.8, 11.2], "r²SCAN+rVV10": [-1.15, 0.31, 10.7, 11.2, 11.5], "optB88-vdW": [-1.01, 0.39, 9.8, 10.4, 10.9], "RPBE": [-1.15, 0.35, 10.2, 10.8, 11.2], "bonds_at_the_saddle": "C–H 1.19 Å", "log10_prefactor": 13.9}, {"step": "C* + O* → CO*", "times": "6", "rev-vdW-DF2": [-0.96, 1.84, -6.1, -2.7, -0.3], "r²SCAN+rVV10": [-0.79, 2.03, -8.2, -4.4, -1.8], "optB88-vdW": [-1.0, 1.84, -6.1, -2.7, -0.3], "RPBE": [-1.24, 1.8, -5.7, -2.4, 0.0], "bonds_at_the_saddle": "C–O 1.86 Å", "log10_prefactor": 13.5}, {"step": "CO* + O* → CO2*", "times": "11", "values": "as above"}, {"step": "CO2* → CO2(g)", "times": "11", "values": "as above"}, {"step": "H* + O* → OH*", "times": "5", "rev-vdW-DF2": [0.29, 1.29, 0.6, 2.9, 4.5], "r²SCAN+rVV10": [0.29, 1.4, -0.6, 1.9, 3.7], "optB88-vdW": [0.25, 1.3, 0.4, 2.8, 4.4], "RPBE": [0.3, 1.27, 0.8, 3.1, 4.7], "bonds_at_the_saddle": "O–H 1.36 Å", "log10_prefactor": 14.2}, {"step": "2 OH* → H2O* + O*", "times": "5/2", "rev-vdW-DF2": [-0.26, 0.11, 12.1, 12.2, 12.2], "r²SCAN+rVV10": [-0.11, 0.26, 10.5, 10.9, 11.1], "optB88-vdW": [-0.26, 0.11, 12.1, 12.2, 12.2], "RPBE": [-0.53, 0.0, 13.0, 13.1, 13.1], "bonds_at_the_saddle": "O–H 1.32 Å, H–O 1.14 Å", "log10_prefactor": 13.2}, {"step": "H2O* → H2O(g)", "times": "5/2", "rev-vdW-DF2": [0.5, 0.5, 10.1, 10.8, 11.3], "r²SCAN+rVV10": [0.64, 0.64, 8.6, 9.6, 10.2], "optB88-vdW": [0.51, 0.51, 10.0, 10.7, 11.2], "RPBE": [0.08, 0.08, 13.0, 13.1, 13.1], "log10_prefactor": 15.2}]}]}, "competing_reactions": {"fastest_steps_of_each_reactant_and_ligand": {"Rh(acac)(cod)*": [{"step": "Rh(acac)(cod)* → Rh(cod)* + acac*", "values": "as above"}, {"step": "Rh(acac)(cod)* → Rh(CH3C(O)CHC(CH2)O)(cod)* + H*", "rev-vdW-DF2": [-0.3, 0.44, 9.5, 10.1, 10.5], "r²SCAN+rVV10": [-0.43, 0.38, 10.1, 10.6, 11.0], "optB88-vdW": [-0.22, 0.55, 8.4, 9.2, 9.8], "RPBE": [-0.17, 0.55, 8.3, 9.1, 9.7], "bonds_at_the_saddle": "C–H 1.40 Å", "log10_prefactor": 14.0}, {"step": "Rh(acac)(cod)* → Rh(cyclo[CH2CH2CHCHCH2CHCHCH])(acac)* + H*", "rev-vdW-DF2": [-0.28, 0.74, 6.5, 7.6, 8.4], "r²SCAN+rVV10": [-0.43, 0.71, 6.8, 7.8, 8.6], "optB88-vdW": [-0.13, 0.89, 4.9, 6.2, 7.2], "RPBE": [0.23, 1.06, 3.1, 4.8, 6.0], "bonds_at_the_saddle": "C–H 1.54 Å", "log10_prefactor": 14.1}, {"step": "Rh(acac)(cod)* → Rh(acac)(cod)(g)", "rev-vdW-DF2": [2.69, 2.69, -8.6, -3.6, -0.1], "r²SCAN+rVV10": [3.38, 3.38, -16.0, -9.6, -5.2], "optB88-vdW": [2.74, 2.74, -9.2, -4.1, -0.5], "RPBE": [-0.5, 0.0, 13.0, 13.1, 13.1], "log10_prefactor": 20.0}], "O2*": [{"step": "O2* → 2 O*", "values": "as above"}, {"step": "O2* → O2(g)", "rev-vdW-DF2": [1.7, 1.7, -1.0, 2.1, 4.2], "r²SCAN+rVV10": [1.71, 1.71, -1.1, 2.0, 4.1], "optB88-vdW": [1.73, 1.73, -1.3, 1.8, 3.9], "RPBE": [0.92, 0.92, 7.3, 8.9, 10.0], "log10_prefactor": 17.0}], "acac*": [{"step": "acac* → CH3C(O)CHC(CH2)O* + H*", "values": "as above"}, {"step": "acac* + O* → CH3C(O)CHC(CH2)O* + OH*", "rev-vdW-DF2": [0.0, 1.11, 3.2, 5.0, 6.3], "r²SCAN+rVV10": [-0.12, 1.1, 3.3, 5.1, 6.4], "optB88-vdW": [0.01, 1.17, 2.5, 4.4, 5.8], "RPBE": [0.04, 1.17, 2.6, 4.5, 5.9], "bonds_at_the_saddle": "C–H 1.43 Å, H–O 1.35 Å", "log10_prefactor": 14.8}], "cod*": [{"step": "cod* → cyclo[CH2CH2CHCHCH2CHCHCH]* + H*", "rev-vdW-DF2": [-0.63, 0.23, 11.5, 11.7, 11.9], "r²SCAN+rVV10": [-0.7, 0.22, 11.5, 11.7, 11.9], "optB88-vdW": [-0.54, 0.31, 10.6, 11.0, 11.3], "RPBE": [-0.46, 0.35, 10.1, 10.6, 11.0], "bonds_at_the_saddle": "C–H 1.33 Å", "log10_prefactor": 13.7}, {"step": "cod* + O* → cyclo[CH2CH2CHCHCH2CHCHCH]* + OH*", "rev-vdW-DF2": [-0.34, 1.02, 3.6, 5.3, 6.5], "r²SCAN+rVV10": [-0.41, 1.09, 2.9, 4.7, 6.0], "optB88-vdW": [-0.29, 1.12, 2.6, 4.4, 5.8], "RPBE": [-0.16, 1.18, 1.9, 3.9, 5.3], "bonds_at_the_saddle": "C–H 1.42 Å, H–O 1.44 Å", "log10_prefactor": 14.3}, {"step": "cod* → cod(g)", "rev-vdW-DF2": [2.06, 2.06, -3.5, 0.4, 3.1], "r²SCAN+rVV10": [2.57, 2.57, -9.0, -4.1, -0.8], "optB88-vdW": [1.95, 1.95, -2.3, 1.3, 3.9], "RPBE": [-0.06, 0.0, 13.0, 13.1, 13.1], "log10_prefactor": 18.5}]}, "the_precursor_alone": {"about": "One dose and purge of the precursor on the clean face at 400 °C, in rev-vdW-DF2's simulation.", "gases_given_off_less_taken_up_per_nm2": {"H2(g)": 11, "CO(g)": 3.3, "Rh(acac)(cod)(g)": -1.7}, "left_on_each_nm2": {"CCHCHC*": 2.9, "CCHCHCHC*": 1.4}, "one_of_its_routes": "Rh(acac)(cod)(g) → Rh(s) + CCHCHCHC* + 3/2 CCHCHC* + 2 CO(g) + 13/2 H2(g)", "steps": [{"step": "Rh(acac)(cod)(g) → Rh(acac)(cod)*", "values": "as above"}, {"step": "Rh(acac)(cod)* → Rh(cod)* + acac*", "values": "as above"}, {"step": "Rh(cod)* → Rh(cyclo[CH2CH2CHCHCH2CHCHCH])* + H*", "values": "as above"}, {"step": "Rh(cyclo[CH2CH2CHCHCH2CHCHCH])* → Rh* + cyclo[CH2CH2CHCHCH2CHCHCH]*", "values": "as above"}, {"step": "cyclo[CH2CH2CHCHCH2CHCHCH]* → cyclo[CH2CHCHCHCH2CHCHCH]* + H*", "values": "as above"}, {"step": "cyclo[CH2CHCHCHCH2CHCHCH]* → cyclo[CCHCH2CHCHCHCH2CH]* + H*", "values": "as above"}, {"step": "cyclo[CCHCH2CHCHCHCH2CH]* → cyclo[CCCH2CHCHCHCH2CH]* + H*", "values": "as above"}, {"step": "cyclo[CCCH2CHCHCHCH2CH]* → cyclo[CCCH2CHCHCCH2CH]* + H*", "values": "as above"}, {"step": "cyclo[CCCH2CHCHCCH2CH]* → cyclo[CCCH2CHCHCCHCH]* + H*", "values": "as above"}, {"step": "cyclo[CCCH2CHCHCCHCH]* → cyclo[CCCHCHCCHCHCH]* + H*", "values": "as above"}, {"step": "cyclo[CCCHCHCCHCHCH]* → CCHCHCHCCHCHC*", "values": "as above"}, {"step": "acac* → CH3C(O)CHC(CH2)O* + H*", "values": "as above"}, {"step": "CH3C(O)CHC(CH2)O* → CH2C(O)CHC(CH2)O* + H*", "values": "as above"}, {"step": "CH2C(O)CHC(CH2)O* → CH2C(O)CHC(CH)O* + H*", "values": "as above"}, {"step": "CH2C(O)CHC(CH)O* → CH2C(O)CHCO* + CH*", "values": "as above"}, {"step": "CCHCHCHCCHCHC* → CCHCHCHC* + CHCHC*", "rev-vdW-DF2": [0.22, 1.32, 0.3, 2.7, 4.4], "r²SCAN+rVV10": [0.16, 1.37, -0.3, 2.2, 4.0], "optB88-vdW": [0.2, 1.28, 0.7, 3.0, 4.7], "RPBE": [0.06, 1.23, 1.3, 3.5, 5.1], "bonds_at_the_saddle": "C–C 2.01 Å", "log10_prefactor": 14.3}, {"step": "CH2C(O)CHCO* → CH2C(CH)O* + CO*", "values": "as above"}, {"step": "CH2C(CH)O* → CH2C(C)O* + H*", "values": "as above"}, {"step": "CH2C(C)O* → CH2CO* + C*", "values": "as above"}, {"step": "CH2CO* → CHCO* + H*", "values": "as above"}, {"step": "CHCO* → CO* + CH*", "values": "as above"}, {"step": "CO* → CO(g)", "times": "2", "rev-vdW-DF2": [2.1, 2.1, -5.7, -1.9, 0.7], "r²SCAN+rVV10": [2.3, 2.3, -7.8, -3.7, -0.8], "optB88-vdW": [2.0, 2.0, -4.6, -1.0, 1.5], "RPBE": [1.58, 1.58, -0.2, 2.7, 4.6], "log10_prefactor": 16.6}, {"step": "2 CH* → C2H2*", "times": "1/2", "values": "as above"}, {"step": "C2H2* → CHC* + H*", "times": "1/2", "values": "as above"}, {"step": "CHC* + CH* → CHCHC*", "times": "1/2", "rev-vdW-DF2": [0.07, 1.21, 0.1, 2.3, 3.9], "r²SCAN+rVV10": [0.16, 1.35, -1.4, 1.2, 2.9], "optB88-vdW": [0.0, 1.17, 0.5, 2.7, 4.2], "RPBE": [0.01, 1.19, 0.3, 2.5, 4.1], "bonds_at_the_saddle": "C–C 2.00 Å", "log10_prefactor": 13.0}, {"step": "CHCHC* + CH* → CHCHCHC*", "times": "1/2", "rev-vdW-DF2": [0.0, 0.92, 3.0, 4.7, 5.9], "r²SCAN+rVV10": [0.09, 1.05, 1.6, 3.6, 5.0], "optB88-vdW": [0.0, 0.94, 2.7, 4.5, 5.7], "RPBE": [0.01, 0.95, 2.7, 4.5, 5.7], "bonds_at_the_saddle": "C–C 1.94 Å", "log10_prefactor": 12.8}, {"step": "CHCHCHC* → CCHCHC* + H*", "times": "1/2", "values": "as above"}, {"step": "CHCHC* + C* → CCHCHC*", "rev-vdW-DF2": [-0.54, 0.99, 2.3, 4.2, 5.5], "r²SCAN+rVV10": [-0.39, 1.15, 0.7, 2.8, 4.3], "optB88-vdW": [-0.56, 1.0, 2.2, 4.1, 5.4], "RPBE": [-0.59, 0.99, 2.4, 4.2, 5.5], "bonds_at_the_saddle": "C–C 2.08 Å", "log10_prefactor": 12.9}, {"step": "2 H* → H2*, with no saddle by assumption", "times": "13/2", "values": "as above"}, {"step": "H2* → H2(g)", "times": "13/2", "values": "as above"}, {"step": "Rh* → Rh(s)", "values": "as above"}]}, "by_thermodynamics": {"about": "Each reactant's most favourable overall reaction by itself or with the film, whatever its rate, among the calculated solids and this network's gases, by rev-vdW-DF2's free energy at 300 °C.", "Rh(acac)(cod)": {"reaction": "Rh(acac)(cod)(g) → Rh(s) + 29/4 C(s) + CO2(g) + 19/4 CH4(g)", "electronic energy, and free energy at 200, 300 and 400 °C with each gas at 1 bar, in eV": {"rev-vdW-DF2": [-4.42, -7.87, -8.51, -9.13], "r²SCAN+rVV10": [-4.42, -7.87, -8.51, -9.14], "optB88-vdW": [-4.48, -7.93, -8.57, -9.19], "RPBE": [-4.36, -7.81, -8.45, -9.07]}, "agreement": "The functionals agree on the sign at 300 °C, where they differ by up to 0.12 eV, or 1% of its mean size."}, "O2": {"reaction": "Rh(s) + O2(g) → RhO2(s)", "electronic energy, and free energy at 200, 300 and 400 °C with each gas at 1 bar, in eV": {"rev-vdW-DF2": [-2.83, -1.84, -1.65, -1.45], "r²SCAN+rVV10": [-3.03, -2.04, -1.85, -1.66], "optB88-vdW": [-3.05, -2.07, -1.87, -1.68], "RPBE": [-1.83, -0.85, -0.65, -0.46]}, "agreement": "The functionals agree on the sign at 300 °C, where they differ by up to 1.22 eV, or 81% of its mean size."}}, "decomposition_in_the_gas": {"method": "Single points in Gaussian bases in our DFT code, on PBE0-D3(BJ) structures, for the single steps that a search with the learned potential OrbMol-v2 found likeliest. Saddles have transition-state theory's rates, and bonds that break without one a ceiling, from rejoining at every collision. The rates are for 10 Pa of the vapour in 100 Pa of N2, and are forward ones alone, so less is lost where the products rejoin. Surfaces, chains and routes of several steps aren't counted, and can be far faster. Against 5 measured rates of silanes' and aluminium alkyls' eliminations at high pressure, the rates were off by a mean factor of 18.1 in ωB97M-V, 19.8 in PBE0-D3(BJ) and 86.0 in r²SCAN-D4. As free-energy barriers, in ωB97M-V, 8 differences between them of over 0.2 eV (0.68 on average) were 29% off, and 100% had the right sign. So ωB97M-V missed our pass mark (tenfold, with differences under 50% off and 85% right in sign). No transition metal's rate was checked, nor the slowing at low pressure. These rates aren't in the simulation.", "Rh(acac)(cod)": {"fastest_at_400_°C": "Rh(acac)(cod) → Rh(CH3)(cod) + CH3C(O)CHCO", "doubts": ["A cyclic diene can pass its hydrogens to the metal and on to another ligand, or lose them as H2, in several steps, which the total lacks."], "log10 of a ceiling on the calculated channels' forward rate per second at 200, 300 and 400 °C": {"ωB97M-V": [-12.1, -6.2, -2.0], "PBE0-D3(BJ)": [-12.2, -6.2, -2.1], "r²SCAN-D4": [-12.0, -6.1, -1.9], "ωB97M(2)": [-13.1, -7.0, -2.7], "CCSD(T)": [-12.6, -6.6, -2.4]}}, "O2": {"fastest_at_400_°C": "O2 → 2 O", "log10 of a ceiling on the calculated channels' forward rate per second at 200, 300 and 400 °C": {"ωB97M-V": [-48.3, -38.7, -32.0], "PBE0-D3(BJ)": [-49.1, -39.4, -32.5], "r²SCAN-D4": [-51.4, -41.2, -34.1], "ωB97M(2)": [-47.9, -38.4, -31.7], "CCSD(T)": [-45.8, -36.6, -30.2]}}}}, "simulated_growth": {"about": "Simulated every 25 °C. Growth is the metal's atoms a nm² in the last cycle, and counts from 0.15. It's unlimited, as in chemical vapour deposition, if it's over 30 or if a dose of the precursor by itself still deposits over a quarter as much after 200 to 1,900 s of it, on the shared steps, which lack any traps or routes that this cycle's add. That deposit may then still be changing, by tenfold or more. What one reactant deposits otherwise is named at about that share, and etching is a net loss of the metal. Such rates assume an endless supply of gas. Self-limited growth needn't be saturated, since the cycle may clear the residues that stop a reactant by itself. A window is where growth is self-limited, the metal's share of the deposit is within 9 at.% of the film's, the precursor doesn't go on depositing with its residues, and no foreign solid is named. One is named only if it's favoured at the end of every dose (in unlimited growth, of the precursor's), among the elements and the incomplete set of compounds, nearly all binary, that were calculated. The face also has to hold over one atom a nm² of each of its foreign elements, even if only in whole ligands, so a solid may be favoured within a window too. Of several, the one that gains most for each of its atoms is named, though another may be more stable. Wherever growth passed those tests as self-limited, up to five cycles were also run with the precursor's dose 100 times as long, and likewise with that of any co-reactant with Al or Zn. The precursor's part of a deposit is its metal, and that co-reactant's is all the rest. Unless that part was then under 4.5 atoms a nm², or under 7.5 times the usual growth, whole runs followed with the dose 10 and 100 times as long, and one that swings gives its mean. A rise from one length to the next is steep if each usual dose's length adds over 0.15 atoms a nm², and over a quarter of the usual growth. Growth doesn't count as self-limited where that part passes 45 atoms a nm² (80 for the precursor on a metal, with a co-reactant of Si or B, or with one of Al or Zn where the precursor alone deposits under 0.15) with or after a steep rise, even if it then levels off. Where the hundredfold dose gave under 45, but over 13.5 and over 22.5 times the usual growth, a dose 1,000 times as long was run too, which counts only if its own rise is steep. All those runs start from the clean face, which a longer dose can poison sooner, so a rise can be missed. The amounts are given up to 400 °C, and not for the further runs. All four functionals put every checked deposition from a halide, a carbonyl or RuO4 too far uphill, by about half of its enthalpy's mean size, so a lack of growth, or etching, may be false even where they agree.", "doubt": "The precursor's carbon has no sink in the model's main runs, so any that stays shuts the face, and limits the growth by assumption. A lack of deposition by the precursor alone, or a window's upper end, is therefore no sign that it's stable. In the other limit, if its carbon can also become graphite with no barrier, which may be too easy, the precursor alone first goes on depositing at 375 °C in rev-vdW-DF2. Only bare C atoms and chains become graphite, so any other fragments can jam the face, and delay that by over 100 K. RhO2 leaves as fast as its vapour pressure in the model allows at 350 to 400 °C in RPBE. That rate is an upper bound, and the pressure can be several powers of ten off, so any etching, onset or end of growth there is unsure. Up to 400 °C the film is etched as RhO2 in only some functionals (375 to 400 °C in RPBE), so that may be their error. At 375 °C that gas's vapour pressure is about 1e-17 Pa in rev-vdW-DF2, 1e-23 Pa in r²SCAN+rVV10, 1e-18 Pa in optB88-vdW and 1e-5 Pa in RPBE. Whether rev-vdW-DF2 has a window rests on which adsorbates are assumed to crowd each other.", "rev-vdW-DF2": {"outcomes": {"50 to 75 °C": "no growth of Rh, with solid C favoured", "100 °C": "no growth of Rh, with solid RhO2 favoured", "125 °C": "no growth of Rh, with solid C favoured", "150 °C": "no growth of Rh, with solid RhO2 favoured", "175 to 650 °C": "self-limited growth"}, "°C": [100, 150, 200, 250, 300, 350, 400], "Rh in a cycle": [0, 0, 1.9, 1.8, 1.8, 1.8, 1.9], "Rh from the precursor alone, with no sink for its carbon": [0, 0, 0, 0, 0, 0, 0], "Rh from the precursor alone, if its residues can form solids, and its carbon graphite, with no barrier": [0, 0, 0, 0, 0, 0, 2.6], "C left in broken ligands by its first dose": [12, 18, 19, 18, 18, 18, 18], "at_150_°C_where_the_cycles_give_no_growth": {"left_on_each_nm2": {"O*": 14, "RhO(cod)*": 2.5}}}, "r²SCAN+rVV10": {"outcomes": {"50 to 175 °C": "no growth of Rh, with solid C favoured", "200 °C": "self-limited growth, with solid C favoured", "225 to 650 °C": "self-limited growth"}, "°C": [100, 150, 200, 250, 300, 350, 400], "Rh in a cycle": [0, 0, 0.97, 1.8, 1.8, 1.7, 1.8], "Rh from the precursor alone, with no sink for its carbon": [0, 0, 0, 0, 0, 0, 0], "Rh from the precursor alone, if its residues can form solids, and its carbon graphite, with no barrier": [0.0059, 0, 0, 0, 0, 0, 2.4], "C left in broken ligands by its first dose": [17, 18, 18, 18, 18, 18, 18], "at_175_°C_where_the_cycles_give_no_growth": {"left_on_each_nm2": {"O*": 14, "RhO(cod)*": 2.4, "CCHC*": 0.23}}}, "optB88-vdW": {"outcomes": {"50 to 100 °C": "no growth of Rh, with solid C favoured", "125 to 175 °C": "no growth of Rh, with solid RhO2 favoured", "200 to 650 °C": "self-limited growth"}, "°C": [100, 150, 200, 250, 300, 350, 400], "Rh in a cycle": [0, 0, 1.3, 1.9, 1.9, 1.9, 2.1], "Rh from the precursor alone, with no sink for its carbon": [0.018, 0, 0, 0, 0, 0, 0], "Rh from the precursor alone, if its residues can form solids, and its carbon graphite, with no barrier": [0.021, 0, 0, 0, 0, 0, 0], "C left in broken ligands by its first dose": [14, 17, 22, 21, 20, 20, 19], "at_175_°C_where_the_cycles_give_no_growth": {"left_on_each_nm2": {"O*": 14, "RhO(cod)*": 2.5}}}, "RPBE": {"outcomes": {"50 to 325 °C": "no growth of Rh, with solid RhO2 favoured", "350 °C": "no growth of Rh", "375 to 650 °C": "etching"}, "°C": [100, 150, 200, 250, 300, 350, 400], "Rh in a cycle": [0, 0, 0, 0, 0, -0.074, -1.5], "Rh from the precursor alone, with no sink for its carbon": [0, 0, 0, 0, 0, 0, 0], "Rh from the precursor alone, if its residues can form solids, and its carbon graphite, with no barrier": [0, 0, 0, 0, 0, 0, 0], "C left in broken ligands by its first dose": [0, 0, 0, 0, 0, 0, 0], "at_350_°C_where_the_cycles_give_no_growth": {"left_on_each_nm2": {"O*": 8.0}}}, "rev-vdW-DF2, if every adsorbate crowds every other": {"50 to 300 °C": "no growth of Rh, with solid C favoured", "325 °C": "no growth of Rh, with solid RhO2 favoured", "350 to 400 °C": "self-limited growth, with solid C favoured", "425 °C": "no growth of Rh, with solid RhO2 favoured", "450 to 650 °C": "self-limited growth"}}, "one_simulated_cycle": {"about": "Cycle 3 of rev-vdW-DF2's simulation at 300 °C, on each nm². Only the largest amounts are given.", "doses": [{"dose": "Rh(acac)(cod)", "gases_given_off_less_taken_up": {"H2(g)": 8.6, "CO2(g)": 4.4, "H2O(g)": 3.8, "Rh(acac)(cod)(g)": -1.8, "CO(g)": 0.69}, "left_after_its_purge": {"O*": 4.0, "CCHCHC*": 2.6, "CCHCHCHC*": 0.83, "CCHC*": 0.79, "CCHCHCHCCHCHC*": 0.13}}, {"dose": "O2", "gases_given_off_less_taken_up": {"O2(g)": -25, "CO2(g)": 18, "H2O(g)": 4.0, "H2(g)": 0.62}, "left_after_its_purge": {"O*": 14}}]}, "simulated_window_up_to_400_°C": {"rev-vdW-DF2": "175 to 400 °C", "r²SCAN+rVV10": "225 to 400 °C", "optB88-vdW": "200 to 400 °C", "RPBE": "none", "agreement": "The functionals disagree on whether there is one.", "rev-vdW-DF2, if every adsorbate crowds every other": "none", "rev-vdW-DF2, if the steps whose tops weren't found have no barrier": "175 to 400 °C", "what the precursor's own deposition leaves of each window if its carbon can also become graphite with no barrier": {"rev-vdW-DF2": "175 to 350 °C", "r²SCAN+rVV10": "225 to 375 °C", "optB88-vdW": "200 to 400 °C"}, "caveat": "Within rev-vdW-DF2's window, a long dose of the precursor by itself favours solid C. It might go on decomposing on that solid, which the model can't show, so a real window may end far lower.", "solids_within_a_cycle": "At 300 °C rev-vdW-DF2 favours solid C after Rh(acac)(cod), by 0.84 eV an atom; and RhO2 after O2, by 0.40 eV an atom. The model keeps such atoms on top, for another dose to remove, so a real film may be less pure, or that solid.", "self-limited growth, without the window's other conditions": {"rev-vdW-DF2": "175 to 400 °C", "r²SCAN+rVV10": "200 to 400 °C", "optB88-vdW": "200 to 400 °C", "RPBE": "none"}}}